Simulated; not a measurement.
{"step": "Si2H6* → 2 SiH3*", "covered_by": "CH2CHCH2*, 6 in the cell, or 3.8 a nm²", "face": "PtSi(011)", "about": "Part of a network of reactions for the thermal atomic layer deposition of PtSi on itself. The slab was cut from the crystal at rev-vdW-DF2's lattice (a = 5.657, b = 3.626, c = 5.967 Å), and is 8.2 Å thick, with its lowest 50% of atoms held and Si outermost. In rev-vdW-DF2 it had the lowest surface energy of 37 endings of 9 low-index faces that aren't polar, each in its smallest cell, at chemical potentials midway between those of the film's equilibria with its two neighbouring solids. In rev-vdW-DF2's tests of this slab with Cl, CO and an adatom, a finer k-mesh than the energies' moved an energy of adsorption by up to 0.02 eV (1.4%), and more held layers by 0.11 eV (9.7%), where the percentages are of those energies' mean size.", "method": "Plane-wave PAW DFT in our DFT code. rev-vdW-DF2 made the structures and vibrations, from starts that learned potentials proposed, and r²SCAN+rVV10, optB88-vdW and RPBE are single points on those structures. optB88-vdW is close kin to rev-vdW-DF2, so their agreement shows little. RPBE has no dispersion, so it binds large fragments too weakly, to the slab and to each other. A star marks what is adsorbed. Energies are electronic, with no zero-point energy unless they say so. PET-MAD ran with D3 dispersion. The slab is Pt48Si48, with its lowest 48 atoms held, in a cell of 1.58 nm² by 27.5 Å, with a dipole correction. Its k-mesh is 2×2 shifted for structures and 2×2 shifted for energies, which are extrapolated from a Gaussian smearing of 0.2 eV. Each energy had a search for lower electronic states. rev-vdW-DF2's also tested for a magnet, and the other methods have spin only where it found one. In a bond or a structure the slab's atoms are marked (s) and the layer's (l), and z is from the slab's highest atom under the layer alone. Atoms count as bonded within 1.22 times the sum of their covalent radii plus 0.1 Å, and hollows of different stacking aren't told apart. Wavenumbers are with the slab held still, so by the reduced mass the stretch of a bond to one of its atoms is too low, by up to about half where that atom is much the lighter. The layer is held still too, so the stretch of a heavy atom's bond to one of its light atoms can be several times too low. The layer's copies are spectators, and whatever the equation names is added to them. Every structure has that same count, which stay whole on the slab but are arranged anew, and its energy is taken against the layer alone, as its own search arranged it, which needn't be the lowest way. What is added can squeeze the spectators into the rest of a small cell, which can cost more than on a wide face at this coverage. Only a metal atom that is added, bare or in a complex, may bond to spectators, and not if one of its ligands is their like. Any other bond to one counts as another species, and so as another step. Whether such a layer would form, or last at a process's temperature, isn't tested here. Each reactant and product is at its lowest found, in a cell of its own with the whole layer. But Si2H6* was sought by landing the free molecule, so a lower form may lie behind a barrier. A path may pass through such a form, and the values still count from the given one.", "the_layer_alone_in_rev-vdW-DF2": {"copies_by_their_bonds": {"C to 1 Si": 4, "C to 1 Pt; C to 1 Si (×2)": 2}}, "search": "The learned potential PET-MAD began 18 scans and 40 guesses with the bonds half made, tried tops in 112 further arrangements of the spectators, and refined the lowest. DFT tried 2 of its lowest paths, and a lower one may exist. Moves between sites, of the spectators too, are taken to be faster than the step.", "known_errors": ["Against 15 barriers of small molecules on Ru, Rh, Ir and NiAl, derived from measurements (three are those of functionals that match molecular beams, one of them RPBE), the mean absolute error was 0.41 eV (46% of the mean size) in rev-vdW-DF2, 0.50 (55%) in r²SCAN+rVV10, 0.35 (39%) in optB88-vdW and 0.16 (18%) in RPBE. On average rev-vdW-DF2 put the 7 from the gas 0.56 eV (77%) too low, the 5 splittings on the surface 0.29 eV (31%) too low and the 3 recombinations 0.28 eV (22%) too high. In rev-vdW-DF2, 29 differences between them of over 0.2 eV (0.87 on average) were 58% off, and 86% had the right sign. So rev-vdW-DF2 missed our pass mark (0.2 eV and 25%, with differences under 50% off and 85% right in sign). RPBE met it. Trends between faces are barely tested. No measured case had a halogen, a precursor or a large ligand, or was on Mo or a silicide.", "That check is of clean faces. Among spectators only two values were checked, water's binding among O on Ru and CO's barrier to burning among O on Rh (with 0.44 of a layer, against the measured 0.5), and the mean absolute error was 0.18 eV (20% of the mean size) in rev-vdW-DF2, 0.33 (37%) in r²SCAN+rVV10, 0.18 (21%) in optB88-vdW and 0.27 (30%) in RPBE. These are too few for a pass.", "A lower arrangement may exist. A fragment that is no step's reactant has seldom had such a start.", "Of 161 random states and tops on covered faces, a search twice as long from another seed found one lower by over 0.1 eV for 29 (18%), by 1.12 eV at most, and only a higher one for 25. It found one for 1 of the 2 that had none.", "In 14 random cases with no spin in the narrower cells, VASP's r²SCAN+rVV10 gave the saddles' heights over their two ends within 0.008 eV of this program's on average (1.0% of their mean size), and 0.04 eV at worst."], "outcome": "The top is a saddle that was converged on DFT's forces, with a negative curvature along its mode. DFT relaxations from its two sides gave the structures before and after it. Those could stop at 0.05 eV/Å, so either may be a shelf and no true minimum.", "top_above_the_reactants_eV": {"covered": {"rev-vdW-DF2": 1.25, "r²SCAN+rVV10": 1.27, "optB88-vdW": 1.21, "RPBE": 1.7, "range": "0.49 eV, 36% of their mean size (0.06 eV without RPBE)"}, "clean": {"rev-vdW-DF2": 0.55, "r²SCAN+rVV10": 0.48, "optB88-vdW": 0.64, "RPBE": 0.73}}, "top_above_the_free_molecule_eV": {"covered": {"rev-vdW-DF2": 0.87, "r²SCAN+rVV10": 0.89, "optB88-vdW": 0.68, "RPBE": 2.0, "range": "1.32 eV, 119% of their mean size (0.21 eV without RPBE)", "signs": "agree"}, "clean": {"rev-vdW-DF2": 0.2, "r²SCAN+rVV10": 0.11, "optB88-vdW": 0.2, "RPBE": 0.95}}, "top_above_the_products_eV": {"covered": {"rev-vdW-DF2": 2.0, "r²SCAN+rVV10": 2.04, "optB88-vdW": 2.19, "RPBE": 2.39, "range": "0.39 eV, 18% of their mean size (0.19 eV without RPBE)"}, "clean": {"rev-vdW-DF2": 2.11, "r²SCAN+rVV10": 2.33, "optB88-vdW": 2.14, "RPBE": 2.26}}, "reaction_energy_eV": {"covered": {"rev-vdW-DF2": -0.74, "r²SCAN+rVV10": -0.76, "optB88-vdW": -0.99, "RPBE": -0.69, "range": "0.30 eV, 38% of their mean size (0.25 eV without RPBE)", "signs": "agree"}, "clean": {"rev-vdW-DF2": -1.56, "r²SCAN+rVV10": -1.85, "optB88-vdW": -1.5, "RPBE": -1.53}}, "rise_of_the_top_from_the_clean_face_eV": {"rev-vdW-DF2": 0.67, "r²SCAN+rVV10": 0.78, "optB88-vdW": 0.48, "RPBE": 1.05, "range": "0.57 eV, 77% of their mean size (0.30 eV without RPBE)", "signs": "agree"}, "rates": {"about": "By transition-state theory, at kT/h over the highest in free energy of the top and the two sides, with no tunnelling, diffusion or count of equivalent paths. Where two fragments meet, a constant is per site, and is to be multiplied by both coverages. The adsorbate's atoms vibrate harmonically on a rigid slab, with imaginary modes and those under 50 cm⁻¹ raised to that, which understates the entropy of what is loosely bound. They leave out the layer's own vibrations and the entropy of its arrangements.", "°C": [200, 300, 400], "forward": {"rev-vdW-DF2_zero_point_change_to_the_top_eV": -0.02, "rev-vdW-DF2_prefactor_over_the_top_at_300_°C_per_s": "1.1e+11", "log10_rate_constant_per_s": {"rev-vdW-DF2": [-2.1, 0.2, 1.8], "r²SCAN+rVV10": [-2.3, 0.0, 1.6], "optB88-vdW": [-1.6, 0.6, 2.2], "RPBE": [-6.9, -3.7, -1.6], "range": [5.3, 4.3, 3.8], "range_without_RPBE": [0.7, 0.6, 0.6]}}, "backward": {"rev-vdW-DF2_zero_point_change_to_the_top_eV": -0.03, "rev-vdW-DF2_prefactor_over_the_top_at_300_°C_per_s": "3.5e+12", "log10_rate_constant_per_s": {"rev-vdW-DF2": [-8.5, -4.8, -2.2], "r²SCAN+rVV10": [-8.9, -5.1, -2.5], "optB88-vdW": [-10.5, -6.5, -3.6], "RPBE": [-12.7, -8.2, -5.1], "range": [4.2, 3.4, 2.9], "range_without_RPBE": [2.0, 1.7, 1.4]}}, "from_the_gas": {"about": "Of an ideal gas that is trapped at every collision, and then either leaves or takes this step, on 15 sites a nm². It assumes a free way to where the path begins, which may be a ready hole in the layer, so the real chance may be orders of magnitude lower.", "collisions_per_site_and_s_at_10_Pa": [10000.0, 9300.0, 8600.0], "log10_chance_per_collision_if_the_way_in_is_free": {"rev-vdW-DF2": [-13.7, -11.9, -10.7], "r²SCAN+rVV10": [-14.0, -12.1, -10.8], "optB88-vdW": [-11.7, -10.3, -9.2], "RPBE": [-25.7, -21.9, -19.1], "range": [14.0, 11.6, 9.9], "range_without_RPBE": [2.3, 1.8, 1.6]}}}, "in_rev-vdW-DF2": {"apart": {"Si2H6*": "it lies clear of the slab", "SiH3*": "Si to 1 Si"}, "along_the_path": {"before": {"eV_against_the_top_on_the_structures_mesh": -0.95, "parting_Si1–Si5_Å": 2.35, "bonded": "it lies clear of the slab"}, "top": {"eV_against_the_top_on_the_structures_mesh": 0.0, "parting_Si1–Si5_Å": 2.54, "bonded": "Si to 1 Si"}, "after": {"eV_against_the_top_on_the_structures_mesh": -1.18, "parting_Si1–Si5_Å": 3.41, "bonded": "Si to 1 Pt; Si to 1 Si"}}, "at_the_top": {"bonds_to_the_slab_Å": {"Si5–Si(s)": [2.49]}, "own_bonds_Å": {"Si1–H2": 1.49, "Si1–H3": 1.51, "Si1–H4": 1.48, "Si1–Si5": 2.54, "Si5–H6": 1.51, "Si5–H7": 1.5, "Si5–H8": 1.51}, "bader_charge_e": -0.01, "bader_charges_e": {"Si1": 1.92, "H2": -0.64, "H3": -0.63, "H4": -0.64, "Si5": 1.86, "H6": -0.63, "H7": -0.64, "H8": -0.61}, "work_function_eV": {"the_layer_alone": 4.15, "with_it": 4.37}, "wavenumbers_cm-1": "212i 75 79 140 161 261 268 302 341 448 484 576 754 802 868 878 905 982 2005 2040 2061 2095 2149 2214", "to_the_nearest_spectators_Å": ["H8–H(l) 1.96", "Si1–H(l) 2.68", "Si5–H(l) 2.75"], "structure_Å": "Si1 0.00 0.00 2.38; H2 -0.17 1.28 1.64; H3 0.14 0.30 3.85; H4 -1.19 -0.86 2.16; Si5 2.06 -1.47 2.35; H6 1.27 -2.19 3.42; H7 2.95 -0.43 2.96; H8 3.02 -2.57 1.95; Si(s) 1.42 -1.12 -0.03; H(l) 2.65 -4.49 2.07; H(l) 2.09 1.67 2.32; H(l) 4.71 -1.86 1.73"}}, "notes": ["In RPBE the reactant lies above the free molecule at this structure, so barriers and rates from that state mean little there."], "run_times": ["a search for a fragment's layers with the learned potential PET-MAD (208 atoms): 12,442 s on 16 vCPUs (AMD EPYC).", "anneals by molecular dynamics, and relaxations with a learned potential, and not DFT (144 atoms): 141 s on one shared H100.", "relaxations with a learned potential, and not DFT (144 atoms): 2 s on one shared H100.", "rev-vdW-DF2 relaxation of a slab in our DFT code, 4 runs (144 atoms): 504 to 776 s each on 16 vCPUs (AMD EPYC).", "rev-vdW-DF2 single point on a slab in our DFT code, with a search for lower electronic states, 3 runs (144 to 152 atoms): 88 to 557 s each on 16 vCPUs (AMD EPYC, Intel Xeon).", "a search for a fragment's poses with the learned potential PET-MAD (104 atoms): 205 s on 16 vCPUs (AMD EPYC).", "a search for a step's saddles with the learned potential PET-MAD, 2 runs (104 to 152 atoms): 1,888 to 4,871 s each on 16 vCPUs (AMD EPYC).", "a search for a fragment's poses among spectators with the learned potential PET-MAD (152 atoms): 1,361 s on 16 vCPUs (Intel Xeon).", "rev-vdW-DF2 search for a saddle and its ends in our DFT code, with the learned potential PET-MAD choosing the steps (152 atoms): 2,099 s on 16 vCPUs (Intel Xeon).", "r²SCAN+rVV10 single point on a slab in our DFT code, with a search for lower electronic states, 2 runs (144 to 152 atoms): 264 to 317 s each on 16 vCPUs (AMD EPYC, Intel Xeon).", "optB88-vdW single point on a slab in our DFT code, with a search for lower electronic states, 2 runs (144 to 152 atoms): 92 to 171 s each on 16 vCPUs (AMD EPYC, Intel Xeon).", "RPBE single point on a slab in our DFT code, with a search for lower electronic states, 2 runs (144 to 152 atoms): 64 to 68 s each on 16 vCPUs (AMD EPYC, Intel Xeon).", "rev-vdW-DF2 force constants of an adsorbate by finite differences in our DFT code, 2 runs (152 atoms): 808 to 959 s each on 16 vCPUs (Intel Xeon)."]}